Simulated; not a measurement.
{"formula": "Y3Al3Si", "space_group": "Imm2", "property": "magnetic moments under pressure", "method": {"name": "r²SCAN, from cells of slightly less and more volume with the shape and atoms relaxed, at 0 K", "program": "dft", "known_error": "In our tests of r²SCAN on three strongly magnetic metals, the net moment's fall with pressure was within 12% of the measured one in two of them, but three times too small in YFe₂, and in 29 crystals whose d ln m/d ln V was 1 or more, another meta-GGA found no magnetic order in half, and typically differed by a factor of two in the rest."}, "caution": "The crystal's structure or ground state is in some doubt; see the notes after the results.", "values": {"log_moment_slope_with_log_volume": -0.74, "hydrostatic_bulk_modulus_GPa": 70.5}, "structure": {"cell": {"a": 4.166, "b": 4.207, "c": 18.487}, "sites": [["Y", "2a", 0, 0, 0], ["Y", "2a", 0, 0, 0.3713], ["Y", "2b", 0, 0.5, 0.6807], ["Al", "2a", 0, 0, 0.5429], ["Al", "2a", 0, 0, 0.8258], ["Al", "2b", 0, 0.5, 0.2481], ["Si", "2b", 0, 0.5, 0.1175]], "relaxed_in": "r²SCAN", "starting_structure": "a calculated one from the Alexandria database"}, "ground_state": {"method": "r²SCAN", "program": "dft", "energy_above_hull_meV_per_atom": 88, "magnetic_order": "ferromagnetic", "kind_of_order_is_decided_in_this_method": false}, "notes_on_the_results": {"notes": ["With 2% less and more volume (steps of 0.02 in ln V), and the shape and atoms relaxed, in the same magnetic order, the pressure changes by +1.46 and −1.36 GPa, which is a bulk modulus of 70.5 GPa. Each 1% of volume changes a by 0.23%, b by 0.54% and c by 0.22%.", "The integral of the spin density's size, which is 0.13 μB per atom, changes by +1.49% when squeezed and by −1.48% when stretched, so d ln m/d ln V is −0.74. The net moment changes by +0.011 and −0.009 μB per formula unit.", "The remaining notes are on the crystal's structure and ground state.", "The magnetic order is undecided, since a rougher run with opposed spins, which are slight within the atomic spheres, ended near or below parallel spins and wasn't followed up. DFT often gives a metal weak moments that the real one lacks, so this one's may not be real."]}, "run_times": {"this_property": ["r²SCAN relaxation in a fixed cell, 6 runs (7 atoms, 576 k-points, spin-polarised): from 26 s (1 step) to 1.8 min (2 steps) on 16 vCPUs (Intel Xeon), summing to 5.7 min."]}}